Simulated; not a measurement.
{"formula": "LaBiSb2", "space_group": "P4/mmm", "property": "optical response and colour of a metal", "method": {"name": "r²SCAN+rVV10", "program": "dft", "known_error": "In our tests on 21 metals, its reflectance near 633 nm missed the measured one by 4 percentage points in the median, but by 19 to 28 in copper, TiN and AuAl₂, and in an earlier test by 38 in VN."}, "notes": ["The spectrum is that of independent particles, without local fields or spin–orbit coupling. The free electrons' damping isn't calculated, but taken as 0.1 eV. The transitions between bands are smeared by 0.1 eV, and their lifetimes, which would smooth peaks and dips, are left out.", "A reflectance is a flat surface's at normal incidence, and the colour is that of its mirror reflection in daylight. They and ε are means over polarisations. The film is free-standing and has that mean ε, and the sunlight is AM1.5G. The sphere is far smaller than the wavelength, and a value for a range is a mean over photon energy.", "r²SCAN+rVV10 misplaces the f levels of La, so the transitions from or to them are unreliable.", "The lowest plasmon is taken as the first energy at which ε₁ rises through zero with an ε₂ under 2, or under 5 if that zero is sharp. The strongest peak of energy loss can lie far higher. Over 8 eV ε₁ often grazes zero, so the plasmon can be many eV wide, and another zero could have counted. Its energy hasn't been tested against measurement."], "structure": {"cell": {"a": 5.099, "c": 4.469}, "sites": [["La", "1a", 0, 0, 0], ["Bi", "1c", 0.5, 0.5, 0], ["Sb", "2e", 0, 0.5, 0.5]], "relaxed_in": "r²SCAN+rVV10", "starting_structure": "a calculated one from the Alexandria database"}, "values": {"unscreened_plasma_energy_of_free_electrons_eV": 6.91, "polarisation_of_plasmon_and_onset": "none, as they are those of the mean ε", "lowest_plasmon_eV": 14.27, "interband_onset_eV": null, "reflectance_percent": {"450 nm": 64, "550 nm": 65, "633 nm": 65, "650 nm": 65}, "permittivity_at_633_nm": {"ε1": -10, "ε2": 23}, "interband_ε2": {"0.5 eV": 41, "0.75 eV": 32, "1 eV": 37, "1.25 eV": 43, "1.5 eV": 28, "2 eV": 22, "3 eV": 14, "5 eV": 6.3}, "plasmonic_quality_−ε1/ε2_at_633_nm": 0.45, "colour_CIELAB": {"L*": 84, "a*": 0, "b*": 1, "C*": 1}, "sunlight_absorbed_by_an_opaque_piece_percent": 29, "daylight_through_a_10_nm_film_percent": 19, "width_of_hyperbolic_range_eV": 0.0, "absorption_of_a_small_sphere_in_water_um2_per_um3": {"400 to 700 nm": 13, "700 to 1350 nm": 3.6}, "mean_interband_ε2_from_800_to_2500_nm": 36}, "ground_state": {"method": "r²SCAN+rVV10", "program": "dft", "energy_above_hull_meV_per_atom": 110, "magnetic_order": "none"}, "notes_on_the_results": {"notes": ["With the transitions between bands, the lowest plasmon lies at 14.27 eV, where the mean ε₁ rises through zero and ε₂, with the free electrons' part, is 0.44.", "Up to 8 eV, the mean ε₂ of the transitions between bands has a local peak of 48 at 1.2 eV. It is already over 1 at 0.3 eV, the lowest energy that is looked at, so no onset is given. A clear window, in which it stays under 1 just above the plasmon, is looked for only where the plasmon lies under 5 eV.", "At 633 nm, by axis, ε is −13 + 24i across c and −4.5 + 19i along c. Depending on the polarisation, it reflects 68% across c and 58% along c, a contrast of 10 points.", "The absorption of a small sphere of it in water has no strong, clear peak between 0.5 and 5 eV, but rises to 83 μm² per μm³ by 5 eV. The sphere's plasmon needs ε₁ near −3.5 and a small ε₂."]}, "run_times": {"this_property": ["r²SCAN+rVV10 single point with independent-particle optics (4 atoms, 490 k-points, 245-point k-mesh for the optics, 74 bands, k·p interpolation between the k-points): 37 s on 4 vCPUs (AMD EPYC)."]}}